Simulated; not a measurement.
{"what": "The passage of one Zr atom through monolayer 1H-WS₂ with two S vacancies, one in each face and as close as they can be.", "series": ["Metals through monolayer 1H-WS₂ with two S vacancies, one in each face and as close as they can be (the metal changes)", "Zr through openings in monolayer 1H-WS₂ (the opening changes)", "Zr through sheets with two chalcogen vacancies, one in each face and as close as they can be (the sheet changes)"], "method": "Plane-wave PAW DFT in our DFT code, with a smooth cutoff about 330 eV, Gaussian smearing of 0.01 eV, a dipole correction and a search for lower electronic states at each minimum and top. Structures, and every value that names no other method, are from r²SCAN+rVV10 on Γ alone, at its own lattice constant. The values of HSE06+rVV10, rev-vdW-DF2, RPBE are single points at those structures, and not their own minima or saddles. HSE06's rVV10 has our DFT code's own fitted damping. RPBE has no dispersion. Each value under energies includes the change that r²SCAN+rVV10 gave on a Γ-centred 3×3 k-mesh. The periodic cell is neutral, with one guest, and the sheet free-standing, with no substrate, metal film or field. Energies are static, with no zero-point or thermal terms, and with collinear spin and no spin–orbit coupling.", "search": "The learned potential PET-MAD-S 1.6 proposed the structures: it dropped the atom on up to ten spots of each face (or of one, where they're alike) and put it at 16 random places in the sheet, all within 2.4 Å of the defect's middle, and relaxed 10 ways through, of which 3 had their minima relaxed in DFT. The minima and tops given here were then relaxed in r²SCAN+rVV10, with every atom free and the cell fixed, the tops by a climbing elastic band. The atom was also dropped into the widest channel in r²SCAN+rVV10 itself. The path is the lowest over all those hops, which may be joined through copies by symmetry. Hops that looked far lower than the highest weren't climbed. No path was tried on which the atom stays behind in place of one of the sheet's, so a lower route may exist.", "lab_check": "The barriers are unchecked, as we found no measured one for a metal's passage through a known opening. Against related measurements, mostly on supported sheets or bulk crystals, r²SCAN+rVV10 missed two of our marks. Taking a top under the free atom's energy plus 0.3 eV as passable, it gave 4 of 5 reported outcomes (3 of them inferred with DFT's help), but not the only one that was blocked, Au at bilayer silica. For K on graphene it gave a binding 46% (0.46 eV) stronger, and a height just over 7% lower, than those on graphite, against marks of 25% and 7%. It met our marks on 6 bond lengths in graphene's holes (1.2% off on average; 4 are EXAFS fits of N-doped carbon powders) and on adatoms' sites and magnetism (5 of 6 right, but not Co's site).", "known_errors": "The search can miss a lower path or minimum. A second one, with other random starts and twice the effort, moved 5 of 58 random cases' barriers by over 0.1 eV: one down by 0.4 eV (53%), and four up by 8 to 14%. Another learned potential led DFT to a barrier over 0.1 eV lower in 2 of 27 (by 4 to 5%), and to such a deeper minimum in 1 of 28 (by 7% of its binding). Cells about twice as large moved 10 barriers by 0.05 eV on average (1.5% of their mean, but 45% of the smallest), and their binding energies by up to 7%, though the cases that depend most on the k-mesh weren't among them. In 4 cases VASP, on the same structures, differed by up to 0.02 eV in the barrier (at most 8%) and up to 0.13 eV in the binding energy (29% of that one).", "definitions": "A minimum counts if the guest has pulled none of the sheet's atoms from its place and lies within 3.2 Å of the defect's axis, or else only where no other was found. A landing is the lowest such one that an atom dropped from that side relaxed into, which can lie within the sheet, or at which the proposed paths stopped at over 2.1 Å from the middle on that side, if the way from there has the same top. A barrier is the path's top over that landing, so it leaves out the energy to get away again afterwards. The binding energy is the free atom's and the empty sheet's, less that of the deepest minimum that counts, which needn't lie on the path. A height is over the sheet's middle plane, as that lies about the atom. The solid metal is hcp Zr.", "empty_sheet": {"cell": "W27S52", "unstrained_lattice_constant_A": 3.17, "faces_are_alike": true, "widest_straight_channel_radius_to_the_nuclei_A": 1.73, "cell_moment_muB": {"r²SCAN+rVV10": 0.0, "HSE06+rVV10": 0.0, "rev-vdW-DF2": 0.0, "RPBE": 0.0}, "highest_filled_and_lowest_empty_level_from_the_upper_vacuum_eV": {"r²SCAN+rVV10": [-5.91, -4.51], "HSE06+rVV10": [-6.18, -4.34]}, "about": "This is the lowest form that was found from starts near the plain cut. One whose atoms have hopped to other sites could be lower.", "largest_move_as_the_opening_relaxed_A": 0.19}, "free_atom_moment_muB": {"r²SCAN+rVV10": 4.0, "HSE06+rVV10": 4.0, "rev-vdW-DF2": 2.0, "RPBE": 2.0}, "energies": {"barrier_from_above_eV": {"HSE06+rVV10": 4.74, "rev-vdW-DF2": 4.94, "RPBE": 5.28}, "binding_energy_eV": {"r²SCAN+rVV10": 5.76, "HSE06+rVV10": 6.24, "rev-vdW-DF2": 5.99, "RPBE": 5.04}, "top_over_the_free_atom_eV": {"HSE06+rVV10": -1.5, "rev-vdW-DF2": -1.05, "RPBE": 0.24}, "deepest_minimum_over_the_solid_metal_eV": {"r²SCAN+rVV10": 0.2}, "deepest_minimum_over_an_adatom_on_the_perfect_sheet_eV": {"r²SCAN+rVV10": -3.54, "HSE06+rVV10": -3.9, "rev-vdW-DF2": -3.49, "RPBE": -3.28}, "top_over_an_adatom_on_the_perfect_sheet_eV": {"HSE06+rVV10": 0.84, "rev-vdW-DF2": 1.45, "RPBE": 2.0}}, "rates": {"about": "log₁₀ of the passages a second of an atom at the upper landing, by Arrhenius's law with an assumed, and not calculated, attempt frequency of 10¹³ per second. It leaves out getting away on the far side, and the atom's leaving by easier ways.", "at_100_C": {"r²SCAN+rVV10": -54.0, "HSE06+rVV10": -51.0, "rev-vdW-DF2": -53.7, "RPBE": -58.3, "spread_in_decades": 7.3}, "at_400_C": {"r²SCAN+rVV10": -24.1, "HSE06+rVV10": -22.5, "rev-vdW-DF2": -24.0, "RPBE": -26.5, "spread_in_decades": 4.0}}, "landing_from_above": {"height_A": 2.06, "nearest_neighbours_A": {"W": [2.7, 2.71, 2.71]}, "guest_hirshfeld_moment_muB": 0.0, "guest_bader_charge_e": 1.3, "largest_move_of_a_sheet_atom_A": 0.11, "cell_moment_muB": {"r²SCAN+rVV10": 0.0, "HSE06+rVV10": 0.0, "rev-vdW-DF2": 0.0, "RPBE": 0.0}, "highest_filled_and_lowest_empty_level_from_the_upper_vacuum_eV": {"r²SCAN+rVV10": [-5.21, -3.89], "HSE06+rVV10": [-5.51, -3.69]}}, "top_of_the_path": {"height_A": -0.0, "nearest_neighbours_A": {"W": [2.42, 2.54, 2.87, 2.88], "S": [2.74, 2.74, 2.87, 2.88]}, "guest_hirshfeld_moment_muB": 0.0, "guest_bader_charge_e": 1.27, "sheet_bonds_opened": ["W–W from 2.84 to 4.96 Å", "W–W from 2.84 to 4.71 Å"], "sheet_bonds_made": ["S–W from 4.14 to 2.51 Å", "S–W from 4.14 to 2.51 Å"], "largest_move_of_a_sheet_atom_A": 1.74, "cell_moment_muB": {"r²SCAN+rVV10": 0.0, "HSE06+rVV10": 0.0, "rev-vdW-DF2": 0.0, "RPBE": 0.0}, "highest_filled_and_lowest_empty_level_from_the_upper_vacuum_eV": {"r²SCAN+rVV10": [-5.11, -4.43], "HSE06+rVV10": [-5.37, -4.34]}, "energy_of_bending_the_sheet_alone_eV": 6.42}, "path": {"about": "From above to below, in r²SCAN+rVV10, without the finer mesh. Energies count from the landing from above, and the images' include the smearing's entropy.", "steps": [{"minimum_eV": 0.0, "height_A": 2.06, "nearest_neighbours_A": {"W": [2.7, 2.71, 2.71]}}, {"hop": "climbed", "top_eV": 4.87, "images_height_A": [2.06, 1.88, 1.54, 0.77, -0.0, -0.68, -1.56, -1.89, -2.06], "images_eV": [0.0, 1.2, 3.13, 4.68, 4.87, 4.69, 3.08, 1.08, 0.0], "images_cell_moment_muB": [0, 0, 0, 0, 0, 0, 0, 0, 0]}, {"minimum_eV": 0.0, "height_A": -2.06, "nearest_neighbours_A": {"W": [2.7, 2.71, 2.71]}}], "crosses_this_far_from_the_axis_A": 1.1, "higher_paths_tops_eV": [5.74, 5.74]}, "structures": {"about": "Cartesian positions in Å, from r²SCAN+rVV10, of the guest and of 24 of the sheet's atoms about its way.", "cell": [[14.265, 8.236, 0.0], [-14.265, 8.236, 0.0], [0.0, 0.0, 17.0]], "empty": ["W 3.12 -1.80 0.00", "W 1.42 0.82 0.00", "S 3.05 0.02 1.56", "S 3.05 0.02 -1.56", "W 4.71 0.92 0.00", "W -1.42 0.82 0.00", "W -3.15 3.62 0.00", "S -1.54 2.64 1.56", "S -1.54 2.64 -1.56", "W 0.00 3.60 0.00", "S 1.54 2.64 1.56", "S 1.54 2.64 -1.56", "S 0.00 5.46 1.56", "S 0.00 5.46 -1.56", "W 3.15 3.62 0.00", "W -3.12 -1.80 0.00", "S -1.51 -2.65 1.56", "S -1.51 -2.65 -1.56", "W 0.00 -1.64 0.00", "S 1.51 -2.65 1.56", "S 1.51 -2.65 -1.56", "W -4.71 0.92 0.00", "S -3.05 0.02 1.56", "S -3.05 0.02 -1.56"], "landing_from_above": ["Zr 0.01 0.01 2.02", "W 3.14 -1.82 -0.03", "W 1.49 0.86 -0.08", "S 3.04 0.00 1.55", "S 3.13 -0.02 -1.60", "W 4.72 0.91 0.00", "W -1.49 0.86 -0.07", "W -3.15 3.63 0.00", "S -1.52 2.63 1.55", "S -1.55 2.72 -1.60", "W 0.00 3.63 -0.03", "S 1.52 2.63 1.55", "S 1.55 2.72 -1.60", "S 0.00 5.46 1.56", "S 0.00 5.49 -1.56", "W 3.15 3.63 0.00", "W -3.14 -1.81 -0.03", "S -1.52 -2.64 1.55", "S -1.58 -2.70 -1.60", "W 0.00 -1.72 -0.07", "S 1.52 -2.64 1.55", "S 1.58 -2.70 -1.60", "W -4.72 0.91 0.00", "S -3.04 0.00 1.55", "S -3.13 -0.02 -1.60"], "top_of_the_path": ["Zr 0.49 1.00 0.00", "W 3.11 -1.84 0.00", "W 2.93 1.68 0.00", "S 3.31 -0.04 1.60", "S 3.31 -0.04 -1.60", "W 5.13 0.61 0.00", "W -1.90 0.57 0.00", "W -3.09 3.52 0.00", "S -1.46 2.46 1.52", "S -1.46 2.46 -1.52", "W -0.02 3.84 0.00", "S 1.60 2.93 1.59", "S 1.60 2.93 -1.59", "S -0.01 5.58 1.61", "S -0.01 5.58 -1.61", "W 3.14 4.13 0.00", "W -3.31 -1.93 0.00", "S -1.69 -2.74 1.60", "S -1.69 -2.74 -1.60", "W -0.27 -1.77 0.00", "S 1.43 -2.61 1.54", "S 1.43 -2.61 -1.54", "W -4.84 0.83 0.00", "S -3.36 -0.16 1.65", "S -3.36 -0.17 -1.65"]}, "run_times": ["relaxation with r²SCAN+rVV10 in our DFT code (3 atoms): 5 s on 8 vCPUs (AMD EPYC).", "starting structures, relaxed by the learned potential PET-MAD-S 1.6 (79 atoms): 45 s on 4 vCPUs (AMD EPYC).", "r²SCAN+rVV10 relaxations in our DFT code, with searches for lower electronic states, 24 runs (79 to 80 atoms): 65 to 516 s each on 16 vCPUs (AMD EPYC, Intel Xeon).", "a search for resting places and paths, by the learned potential PET-MAD-S 1.6 (80 atoms): 1,724 s on 8 vCPUs (AMD EPYC).", "r²SCAN+rVV10 climbing elastic band in our DFT code, with a search for lower electronic states at its top, 5 runs (80 atoms): 453 to 946 s each on 16 vCPUs (AMD EPYC, Intel Xeon).", "single points in our DFT code, with searches for lower electronic states, by r²SCAN+rVV10, rev-vdW-DF2, RPBE, 4 runs (1 to 80 atoms): 140 to 457 s each on 16 vCPUs (AMD EPYC, Intel Xeon).", "HSE06+rVV10 single point in our DFT code, started from r²SCAN+rVV10's, with searches for lower electronic states, 4 runs (1 to 80 atoms): 24 to 28 s each on one H200.", "single points in our DFT code, with searches for lower electronic states, by r²SCAN+rVV10 (79 atoms): 124 s on 16 vCPUs (AMD EPYC).", "r²SCAN+rVV10 single points of the free atom in our DFT code, from 2 starts of its spin, with searches for lower electronic states (1 atoms): 160 s on 8 vCPUs (Intel Xeon).", "rev-vdW-DF2 single points of the free atom in our DFT code, from 2 starts of its spin, with searches for lower electronic states (1 atoms): 64 s on 8 vCPUs (AMD EPYC).", "RPBE single points of the free atom in our DFT code, from 2 starts of its spin, with searches for lower electronic states (1 atoms): 135 s on 8 vCPUs (Intel Xeon).", "HSE06+rVV10 single points of the free atom in our DFT code, from 2 starts of its spin, with searches for lower electronic states (1 atoms): 110 s on 8 vCPUs (AMD EPYC).", "r²SCAN+rVV10 relaxation of the solid metal in our DFT code (2 atoms): 32 s on 8 vCPUs (Intel Xeon)."]}